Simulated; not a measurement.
{"formula": "Ba2YbTaO6", "space_group": "Fm-3m", "property": "the electronic and static permittivities, Born charges and optical vibrations at Γ", "method": {"name": "the dielectric response, starting from the crystal as relaxed in r²SCAN0", "program": "our DFT code", "run_in": "PBEsol+U", "as_run": ["Perturbation theory here doesn't take r²SCAN0 with spin, so the crystal was relaxed again in PBEsol+U, with a U of 5.4 eV on Yb. Its cell is then 0.4% smaller, and its gap on the k-mesh is 2.05 eV."], "in_general": "Perturbation theory gives the electronic permittivity and Born charges, without dispersion corrections. Where it can't take the ground state's functional, the crystal is relaxed in another. Harmonic vibrations give the ions' part. Against measurements, r²SCAN's electronic permittivity was typically 5% off (HSE06's 2%), at worst 31% high or 66% low, and the top frequency 3%. Across 120 crystals, r²SCAN's static permittivity was typically 4% off below 20, and 21% above. Our DFT code gives the electrons' response and force constants. A repeat uses VASP. Our own scripts take slopes where VASP gives only forces or Berry phases, impose symmetry and sum rules, find the modes, and apply Gonze and Lee's formulas.", "caveats": ["In our tests on other crystals, without a U, PBEsol's electronic permittivity was typically 10% above measurement, and more at narrow gaps."]}, "notes": ["Our DFT code calculated the response to a field and the vibrations at Γ by perturbation theory in PBEsol+U, for the relaxed crystal, in its magnetic order and averaged over that order's domains."], "caution": "Some of these results are doubtful; see the notes after them.", "structure": {"cell": {"a": 8.366}, "sites": [["Ba", "8c", 0.25, 0.25, 0.25], ["Yb", "4a", 0, 0, 0], ["Ta", "4b", 0.5, 0.5, 0.5], ["O", "24e", 0.263, 0, 0]], "relaxed_in": "r²SCAN0", "starting_structure": "a measured one from the Crystallography Open Database"}, "values": {"electronic_permittivity": 4.8, "static_permittivity": null, "refractive_index": 2.19, "birefringence": 0, "lowest_optical_vibration_at_Γ_in_cm⁻¹": -79, "highest_vibration_at_Γ_without_the_longitudinal_shift_in_cm⁻¹": 822, "highest_vibration_at_Γ_with_the_longitudinal_shift_in_cm⁻¹": 822}, "notes_on_the_results": {"notes": ["Perturbation theory here doesn't take r²SCAN0 with spin, so the crystal was relaxed again in PBEsol+U, with a U of 5.4 eV on Yb. Its cell is then 0.4% smaller, and its gap on the k-mesh is 2.05 eV. In our tests on other crystals, without a U, PBEsol's electronic permittivity was typically 10% above measurement, and more at narrow gaps.", "Electronic permittivity ε∞, with the ions held: 4.80. Well below the gap and above the vibrations, the mean gives a refractive index of 2.190.", "Born charges in e, as means over directions: Ba +2.79, Yb +4.66, Ta +6.76, O −2.83 (principal values −4.57, −1.96 and −1.96).", "The static permittivity is too unsure to count as a result. A vibration at Γ is imaginary, at 79i cm⁻¹, so in PBEsol+U the crystal would distort, unless zero-point motion or heat holds it. The ions' response holds only at a minimum. Moving the atoms along the vibration at 79i cm⁻¹ would lower the space group to I4/m, R-3 or C2/m, or further, depending on how its components are combined. As calculated, the static permittivity would be 50.3.", "Optical vibrations at Γ, without the longitudinal shift, in cm⁻¹: 79i (×3), 87* (×3), 93 (×3), 169* (×3), 179 (×3), 236* (×3), 368 (×3), 542* (×3), 584 (×2), 822. Those marked * are infrared-active. The lowest one's kinetic energy is 100% O, and the highest one's 100% O. With the field that a long polar wave brings, the polar vibrations reach 693 cm⁻¹ at most, so the highest frequency is still the 822 of one that isn't polar."], "on_the_method": {"caveats": ["The static permittivity is too unsure to count as a result. A vibration at Γ is imaginary, at 79i cm⁻¹, so in PBEsol+U the crystal would distort, unless zero-point motion or heat holds it."]}}, "run_times": {"this_calculation": ["Our DFT code, PBEsol+U single point, 4 runs (10 atoms, spin-polarised): from 5 s (50 k-points, light settings) to 16 s (4×4×4 k-mesh) on 4 vCPUs (Intel Xeon), summing to 40 s.", "Our DFT code, PBEsol+U search for the lowest filling of the orbitals, 2 runs (10 atoms, 16 k-points, spin-polarised, light settings): 3 to 16 s each on 4 vCPUs (Intel Xeon).", "Our DFT code, PBEsol+U relaxation (10 atoms, 4×4×4 k-mesh, spin-polarised, 8 steps): 42 s on 4 vCPUs (Intel Xeon).", "Our DFT code, PBEsol+U relaxation (10 atoms, 7×7×7 k-mesh, spin-polarised, 2 steps): 16 s on 16 vCPUs (AMD EPYC).", "Our DFT code, PBEsol+U single point with band energies, 2 runs (10 atoms, 7×7×7 k-mesh, spin-polarised): 35 s (bands at 24 k-points) and 36 s (bands at 61 k-points) on 4 vCPUs (Intel Xeon).", "Our DFT code, PBEsol+U DFPT Γ-point phonons, permittivity and Born charges with their ground state (10 atoms, 5×5×5 k-mesh, 6×6×6 k-mesh for the field's response in a reduced basis, spin-polarised): 3.0 min on 16 vCPUs (AMD EPYC).", "Together these used 63 vCPU-minutes."]}}